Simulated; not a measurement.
{"formula": "CsI", "space_group": "Pm-3m", "property": "a first look at the phonon spectrum and its stability", "method": {"name": "harmonic phonons in a learned potential, starting from the crystal as relaxed in r²SCAN+rVV10", "program": "the learned potential PET-OMAD", "settings": {"potential": "PET-OMAD"}, "run_in": "PET-OMAD", "by_quantity": ["standard entropy: PET-OMAD, harmonic, on a structure that the potential relaxed and DFT didn't, at 298 K", "heat capacity: PET-OMAD, harmonic, at constant volume, on a structure that the potential relaxed and DFT didn't, at 298 K", "highest phonon at Γ without LO–TO splitting: PET-OMAD, harmonic, on a structure that the potential relaxed and DFT didn't"], "in_general": "The potential, and not DFT, relaxes the crystal. Force constants come from moving each atom in a supercell. A potential has no electric fields or spins, so the LO–TO splitting is missing. In PET-MAD, 14 of 217 non-magnetic crystals known at room temperature have imaginary modes, and nine in ten of the stable ones' entropies lie within 8% of measured ones (CRC Handbook; Robie and Hemingway, 1995). The potential gives the forces, and no DFT is run. Our own scripts relax the crystal, and find the force constants and frequencies at the calculated wavevectors. phonopy interpolates, and the scripts sum over its modes."}, "notes": ["Dispersion: every mode's frequency in cm⁻¹ along three lines from Γ, in the reciprocal axes of the conventional cell, up to the wave that doubles the primitive cell. A point with * is interpolated."], "values": {"has_no_imaginary_phonon_by_a_learned_potential": true, "lowest_optical_phonon_at_Γ_(negative_if_imaginary)_by_a_learned_potential_in_cm⁻¹": 54, "highest_phonon_at_Γ_without_the_LO_shift_by_a_learned_potential_in_cm⁻¹": 54, "lowest_phonon_among_the_waves_that_double_the_cell_(negative_if_imaginary)_by_a_learned_potential_in_cm⁻¹": 35, "most_imaginary_phonon_(negative_or_0_if_there_is_none)_by_a_learned_potential_in_cm⁻¹": 0, "top_of_the_phonon_spectrum_by_a_learned_potential_in_cm⁻¹": 81, "mean_phonon_frequency_by_a_learned_potential_in_cm⁻¹": 49, "ratio_of_the_lowest_phonon_gap's_upper_edge_to_its_lower_(1_if_there_is_no_gap)_by_a_learned_potential": 1, "zero-point_energy_by_a_learned_potential_in_meV_per_atom": 9.1, "vibrational_entropy_at_298_K_by_a_learned_potential_in_J/(K·mol_of_atoms)": 62.0, "harmonic_heat_capacity_at_298_K_by_a_learned_potential_in_J/(K·mol_of_atoms)": 24.8}, "structure": {"cell": {"a": 4.537}, "sites": [["Cs", "1a", 0, 0, 0], ["I", "1b", 0.5, 0.5, 0.5]], "relaxed_in": "r²SCAN+rVV10", "starting_structure": "a measured one from the Crystallography Open Database"}, "notes_on_the_results": {"notes": ["Harmonic phonons in the learned potential PET-OMAD, which learned PBEsol, from moving each atom in a supercell at least 25 Å across. The potential itself relaxed the crystal, to 45.64 Å³ per atom, and every value here is for that structure, which DFT didn't relax. The potential has no electric fields, so a polar insulator's LO–TO splitting is missing, and the top of its spectrum may be too low.", "Stability: no mode is imaginary at the wavevectors that were calculated, and the interpolation finds none between them, though it can miss a weak instability to a uniform strain.", "At Γ the optical modes are at 54 (×3) cm⁻¹. The whole spectrum's top is 81 cm⁻¹.", "On the zone's boundary, where a wave doubles the cell, the lowest mode at each point is 35 cm⁻¹ at M, 36 cm⁻¹ at X and 51 cm⁻¹ at R. The softest has 100% of its kinetic energy on Cs. Cs moves furthest.", "The spectrum has no gap wider than 6 cm⁻¹.", "The mean frequency is 49 cm⁻¹. By element it is 46 for Cs and 52 for I. At 298 K the root-mean-square displacement along one axis is 0.187 Å for Cs and 0.171 Å for I.", "The zero-point energy is 9.1 meV per atom, and the vibrational free energy, with it, is −114 meV per atom at 298 K, −338 at 600 K and −696 at 1000 K. At 298 K the entropy is 62.0 and the heat capacity at constant volume 24.8 J/(K·mol of atoms), which is 100% of 3R. These leave out anharmonicity, thermal expansion and any part of the electrons or spins.", "Along (ζ, 0, 0), ζ = 0: 0 (×3), 54 (×3); ζ = 1/8*: 11 (×2), 21, 54 (×2), 68; ζ = 1/4: 22 (×2), 40, 50 (×2), 81; ζ = 3/8*: 31 (×2), 45 (×2), 56, 78; ζ = 1/2: 36 (×2), 42 (×2), 68, 69.", "Along (ζ, ζ, 0), ζ = 0: as above; ζ = 1/8*: 15, 18, 28, 54, 56, 73; ζ = 1/4: 28, 32, 47, 50, 60, 67; ζ = 3/8*: 34, 40, 42, 51, 63, 64; ζ = 1/2: 35, 41, 43 (×2), 66 (×2).", "Along (ζ, ζ, ζ), ζ = 0: as above; ζ = 1/8: 21 (×2), 32, 55 (×2), 75; ζ = 1/4: 37 (×2), 51, 57 (×2), 59; ζ = 3/8: 47, 47 (×2), 59 (×2), 60; ζ = 1/2: 51 (×3), 59 (×3)."]}, "run_times": {"this_calculation": ["The learned potential PET-OMAD, relaxation, and finite-displacement phonons in a supercell (256 atoms, 12 displacements): 14 s on 4 vCPUs (AMD EPYC).", "phonopy, phonon spectrum and thermal properties from given force constants (2 atoms): 2 s on 4 vCPUs (AMD EPYC).", "phonopy, phonon dispersion from given force constants (2 atoms): 1 s on 4 vCPUs (AMD EPYC).", "Together these used 68 vCPU-seconds."]}}